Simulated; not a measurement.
{"formula": "Sr3Ta6Si4O26", "space_group": "P-62m", "property": "point defect", "of": {"defect": "Si on Ta's site"}, "method": {"name": "HSE06 supercell at one k-point, with the atoms held where r²SCAN left them after a search in PBEsol, and corrected for its size", "program": "VASP 6.6.1, with our DFT code for the band gap and the permittivities, and pydefect 0.10.1 for the correction", "known_error": "This sort of defect wasn't checked systematically, but donors' levels deeper than 0.1 eV were 0.3 eV from measured ones on average, and anion vacancies' 0.5 eV; it binds localised holes less deeply than our study in r²SCAN, by up to 2 eV in the widest gaps."}, "notes": ["Charges from +1 to −1 were calculated, in a supercell of 117 atoms whose images lie 11.7 Å apart. There, at one mean-value k-point, away from Γ, VASP relaxed nine defect structures with PBEsol, and then, with r²SCAN, the best at each charge that the defect held. A relaxation stops, often at its first step in the second functional, once it is predicted to gain under 4 meV more in the first or 8 meV in the second, and that gain is counted. One that runs out of steps may have up to 50 meV left. The size correction (after Kumagai and Oba) uses a static permittivity of 30 to 71 by axis.", "Each charge's spin was chosen at a k-point that splits degenerate levels, and in PBEsol unless another came close there, so a higher one may be the true one. Only the nearest neighbours are listed, so longer bonds may be left out.", "In such a compound of Ta, HSE06's gap may be too wide as well as too narrow, and the levels' depths err with it.", "The remaining notes are on the crystal's structure and ground state.", "In a wide-gap oxide of Ti, V, Nb, Ta, Mo or W, the gap in r²SCAN is typically 0 to 15% below the measured edge of absorption, by our tests."], "caution": "Some of these results are doubtful; see the notes after them.", "values": {"host_band_gap_eV": 4.71, "stable_charges": null, "transition_levels": [{"charges": "+1/0", "above_valence_band_eV": null, "below_conduction_band_eV": null}, {"charges": "0/-1", "above_valence_band_eV": 1.24, "below_conduction_band_eV": 3.47}]}, "structure": {"cell": {"a": 8.932, "c": 7.633}, "sites": [["Sr", "3f", 0.3993, 0, 0], ["Ta", "6i", 0.7616, 0, 0.255], ["Si", "4h", "1/3", "2/3", 0.2891], ["O", "2d", "1/3", "2/3", 0.5], ["O", "3f", 0.7848, 0, 0], ["O", "3g", 0.713, 0, 0.5], ["O", "6i", 0.187, 0, 0.2713], ["O", "12l", 0.1774, 0.6868, 0.2061]], "relaxed_in": "r²SCAN", "starting_structure": "a measured one from the Crystallography Open Database"}, "ground_state": {"method": "r²SCAN", "program": "our DFT code", "energy_above_hull_meV_per_atom": 5, "magnetic_order": "none"}, "notes_on_the_results": {"notes": ["VASP then ran HSE06 on four of the defect's structures and on the perfect cell, with the atoms held. Those are the states that were stable in r²SCAN or might become so, and the hybrid hasn't tested any other charge. The valence-band top is the perfect cell's highest level, moved by r²SCAN's step from its k-point to the true top, and the gap of 4.7 eV is HSE06's by our DFT code. These values leave out spin–orbit coupling, which narrows the ground state's gap by 0.04 eV.", "The study in r²SCAN has these doubts. At a charge of +1, but for the move of the valence-band top to HSE06's, holes are bound hardly more deeply than in the perfect crystal, if at all, and may lie on the host. So that charge isn't counted. By this method a hole also traps itself in the perfect crystal, by 1.05 eV, so no more than the rest of its depth binds it to the defect. Whether a charge more positive than 0 is stable isn't known, since that turns on an energy that this method can't give. The hybrid ran only on its structures, so a level beside a charge of +1 isn't settled here either.", "As the Fermi level rises through the gap, the defect's charge seems to go from +1 to 0, then −1. (+1/0) isn't settled, and came out 0.90 eV above the valence-band top and 3.81 eV below the conduction-band bottom. (0/−1) lies 1.24 eV above the valence-band top and 3.47 eV below the conduction-band bottom.", "Counting from the valence-band top, the study from r²SCAN's energies, in the same gap, has (+1/0) unsettled at 0.80 eV; (0/−1) at 1.61 eV. That study's energy at a charge of 0 isn't plain r²SCAN's, whose self-interaction tends to spread a carrier. The trapped hole's energy is taken from its orbital, as calculated in the same structure without that carrier. Not all of that study's levels are settled.", "At a charge of −1, it has 6 O at 1.77 to 1.83 Å, where Ta had 6 O at 1.92 to 2.04 Å. At a charge of 0, with one unpaired electron and 77% of the atoms' spin on one O, it has 6 O at 1.73 to 1.84 Å, where Ta had 6 O at 1.92 to 2.04 Å. At a charge of +1, with two unpaired electrons and 82% of the atoms' spin on three O, it has 6 O at 1.70 to 1.83 Å, where Ta had 6 O at 1.92 to 2.04 Å.", "At a charge of 0, HSE06 leaves a force of 0.9 eV/Å, net of any in the perfect cell, on an atom, so that state might gain up to some tenths of an eV by relaxing. With self-interaction taken out, the study in r²SCAN traps a hole 1.61 eV from the valence-band top, at a charge of 0. Methods can differ by half an eV or more on such a carrier, even on one structure."]}, "run_times": {"this_property": ["Our DFT code, HSE06 single point (39 atoms, 3×3×3 k-mesh): 2.5 min on 16 vCPUs (AMD EPYC).", "Our DFT code, r²SCAN single point with band energies (39 atoms, 4×4×4 k-mesh, bands at 4 k-points): 16 s on 16 vCPUs (AMD EPYC).", "Our DFT code, r²SCAN DFPT Γ-point phonons, permittivity and Born charges with their ground state (39 atoms, 3×3×3 k-mesh, further k-points of its own for the field's response): 2.7 min on 16 vCPUs (AMD EPYC).", "pydefect, finite-size charge corrections, 20 runs: 3 to 5 s each on 4 vCPUs (AMD EPYC), summing to 68 s.", "Its runs, timed or not, include those on the perfect crystal, and the semilocal search for the defect's structures."]}}